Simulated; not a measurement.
{"formula": "CuCrO2", "space_group": "R-3m", "property": "the optical frequencies, with the atoms that move in each", "method": {"name": "lattice dynamics at Γ, starting from the crystal as relaxed in PBE", "program": "our DFT code", "run_in": "PBE", "as_run": ["Our DFT code calculated the vibrations at Γ by perturbation theory in PBE, for the relaxed crystal, in its magnetic order and averaged over that order's domains."], "in_general": "The harmonic frequencies at the zone centre of the primitive cell are calculated in the ground state's own method and magnetic order, for a metal or an insulator. They leave out the longitudinal shift, anharmonicity and the rest of the zone, so they can't show that a crystal is stable. Against 15 or more crystals' measurements, r²SCAN's and HSE06's highest frequency was typically 2 or 3% off, more if soft. Our DFT code gives the force constants, or VASP the forces on displaced atoms, from which our own scripts take them. The scripts impose the crystal's symmetry and the acoustic sum rule, and find the modes."}, "notes": ["Our DFT code calculated the vibrations at Γ by perturbation theory in PBE, for the relaxed crystal, in its magnetic order and averaged over that order's domains."], "structure": {"cell": {"a": 2.97, "c": 17.324}, "sites": [["Cu", "3a", 0, 0, 0], ["Cr", "3b", 0, 0, 0.5], ["O", "6c", 0, 0, 0.1073]], "relaxed_in": "PBE", "starting_structure": "a measured one from the Crystallography Open Database"}, "values": {"lowest_optical_vibration_at_Γ_in_cm⁻¹": 138, "highest_vibration_at_Γ_without_the_longitudinal_shift_in_cm⁻¹": 649}, "notes_on_the_results": {"notes": ["Optical vibrations at Γ in cm⁻¹, each with the element that has the largest share of its kinetic energy: 138 (×2, 56% Cu), 358 (52% Cr), 427 (×2, 100% O), 474 (×2, 68% O), 648 (78% O), 649 (100% O). In a polar crystal these are the transverse frequencies.", "Each element's frequency in cm⁻¹, if one of its atoms moved in every primitive cell, all in step, with the other atoms held, as a root mean square over sites and directions: Cu 204, Cr 302 and O 487. That leaves out the forces between an atom and its own copies, the nearest 3.0 Å away, so an atom that moved alone could be far faster. The root mean square of all the frequencies at Γ, with the three acoustic ones as zero, is 390 cm⁻¹."]}, "run_times": {"this_calculation": ["Our DFT code, PBE DFPT Γ-point phonons with their ground state (16 atoms, 90 k-points, spin-polarised): 6.8 min on 16 vCPUs (Intel Xeon)."]}}